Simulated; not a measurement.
{"formula": "Ca2Ni3RuP4", "space_group": "P-4m2", "property": "electric field gradients and quadrupole couplings", "method": {"name": "r²SCAN", "program": "our DFT code", "known_error": "In our tests on 74 crystals, none a known magnet or with a U, 83 quadrupole couplings lay typically 10% from the measured ones, but small ones can be far off, and in four salts with nearly degenerate d orbitals Fe's Mössbauer splittings were mostly 1.6 to 3 times too large."}, "notes": ["The gradients are for atoms at rest. Vzz is the tensor's principal value of largest size. A coupling is the size of eQVzz/h, for the isotope's tabulated quadrupole moment Q (Stone, IAEA, INDC(NDS)-0833, 2021). A site's number counts its element's sites in the structure's order.", "The gradients are those of the magnetic state, whose order, uneven filling of the orbitals or slight distortion can give a site a gradient or an asymmetry that the structure's symmetry forbids. Where it makes a site's atoms differ, the largest is given. An NQR line leaves out the hyperfine field of that order, which would split it."], "caution": "Some of these results are doubtful; see the notes after them.", "structure": {"cell": {"a": 3.959, "c": 9.334}, "sites": [["Ca", "2g", 0, 0.5, 0.2621], ["Ni", "1a", 0, 0, 0], ["Ni", "2g", 0, 0.5, 0.6164], ["Ru", "1b", 0.5, 0.5, 0], ["P", "1c", 0.5, 0.5, 0.5], ["P", "1d", 0, 0, 0.5], ["P", "2g", 0, 0.5, 0.8627]], "relaxed_in": "r²SCAN", "starting_structure": "a calculated one from the Alexandria database"}, "values": {"sites": {"Ca": {"Vzz_1e21_V_per_m2": -0.29, "asymmetry": 0.43, "Vzz_axis": "at right angles to c", "isotope": "43Ca", "quadrupole_coupling_size_MHz": 0.286, "highest_NQR_line_MHz": 0.06}, "Ni1": {"Vzz_1e21_V_per_m2": -1.77, "asymmetry": 0.0, "isotope": "61Ni", "quadrupole_coupling_size_MHz": 6.92, "highest_NQR_line_MHz": 3.46}, "Ni2": {"Vzz_1e21_V_per_m2": 1.38, "asymmetry": 0.86, "isotope": "61Ni", "quadrupole_coupling_size_MHz": 5.42, "highest_NQR_line_MHz": 3.02}, "Ru": {"Vzz_1e21_V_per_m2": -3.41, "asymmetry": 0.0, "isotope": "101Ru", "quadrupole_coupling_size_MHz": 38.0, "highest_NQR_line_MHz": 11.4}, "P1": {"Vzz_1e21_V_per_m2": -6.39, "asymmetry": 0.0}, "P2": {"Vzz_1e21_V_per_m2": -6.12, "asymmetry": 0.0}, "P3": {"Vzz_1e21_V_per_m2": 1.77, "asymmetry": 0.31}}}, "ground_state": {"method": "r²SCAN", "program": "our DFT code", "energy_above_hull_meV_per_atom": 73, "magnetic_order": "antiferromagnetic", "kind_of_order_is_decided_in_this_method": false}, "notes_on_the_results": {"notes": ["The gradient at Ni1 and Ni2 is less sure than the known error says. In our repeats of gradients over 0.3 × 10²¹ V/m² that passed our other checks, our DFT code's and VASP's sizes differed by over a quarter at 17 of 48 sites of Ni and 12 of 44 of Ir, against 4% of all others.", "At Ni1, Ni2, Ru, P1, P2 and P3, a coarser mesh of k-points may change the gradient by up to a quarter, or by 0.04 × 10²¹ V/m² where it is small.", "Where the asymmetry is near 1, Vzz's sign and axis say little.", "The remaining notes are on the crystal's structure and ground state.", "The magnetic order is undecided, since the lowest states are too close to rank with confidence. DFT often gives a metal weak moments that the real one lacks, so this one's may not be real."]}, "run_times": {"this_property": ["Our DFT code, r²SCAN single point with electric field gradients, 2 runs (20 atoms, spin-polarised): 44 s (324 k-points) and 66 s (676 k-points) on 16 vCPUs (AMD EPYC)."]}}